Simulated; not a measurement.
{"step": "MoO2(NH3)Br* → MoO2(HBr)(NH2)*", "face": "β-Mo₂N(001)", "about": "Part of a network of reactions for the thermal atomic layer deposition of Mo2N on itself. The slab was cut from the crystal at rev-vdW-DF2's lattice (a = 4.244, c = 7.987 Å), and is 10.3 Å thick, with its lowest 67% of atoms held and Mo and N outermost. In rev-vdW-DF2 it had the lowest surface energy of 12 endings with the film's own formula, of 8 low-index faces that aren't polar, each in its smallest cell. In rev-vdW-DF2's tests of this slab with Cl, CO and an adatom, a finer k-mesh than the energies' moved an energy of adsorption by up to 0.03 eV (1.3%), a wider cell (where the site was the same) by 0.01 eV (0.4%), and more held layers by 0.01 eV (0.6%), where the percentages are of those energies' mean size. In rev-vdW-DF2 3.5% of the bulk crystal's phonon modes are imaginary, down to 125i cm⁻¹, so it may distort, though this slab didn't. By that functional's static energies this ending would take up more N wherever the film is stable, so a lone fragment here binds to a face that would probably be partly covered. Vibrations are taken on a rigid slab, so by the reduced mass the stretch of a bond to one of its N, other than H's, can be a quarter or more too low. The film is taken to be this form of the crystal, though it may grow in another, or be amorphous.", "method": "Plane-wave PAW DFT in our DFT code. rev-vdW-DF2 made the structures and vibrations, from starts that learned potentials proposed, and r²SCAN+rVV10, optB88-vdW and RPBE are single points on those structures. optB88-vdW is close kin to rev-vdW-DF2, so their agreement shows little, and RPBE has no dispersion, so it binds large fragments too weakly. A star marks what is adsorbed. Each fragment is alone in its cell on a clean face, where a film that grows is crowded and rough. Energies are electronic, with no zero-point energy unless they say so. The slab is Mo72N36, with its lowest 72 atoms held, in a cell of 1.08 nm² by 27.5 Å, with a dipole correction. Its k-mesh is 2×2 shifted for structures and 3×3 shifted for energies, which are extrapolated from a Gaussian smearing of 0.2 eV. Each energy had a search for lower electronic states. rev-vdW-DF2's also tested for a magnet, and the other methods have spin only where it found one. Wavenumbers are with the slab held still, so by the reduced mass the stretch of a bond to one of its atoms is too low, by up to about half where that atom is much the lighter. Reactants and products are each at their lowest found, and apart, from runs that aren't among those timed here. Atoms count as bonded within 1.22 times the sum of their covalent radii plus 0.1 Å, and hollows of different stacking aren't told apart.", "search": "The learned potential PET-MAD began 36 scans and 80 guesses with the bonds half made, and refined the lowest. Another learned potential climbed from 32 copies of the lowest tops. DFT tried 1 of the lowest paths, and a lower one may exist. Moves between sites and conformers are taken to be faster than the step. One calculator jumped between all these structures, which is the likely cause of any warning on its trajectory's energy.", "known_errors": ["Against 15 barriers of small molecules on Ru, Rh, Ir and NiAl, derived from measurements (three are those of functionals that match molecular beams, one of them RPBE), the mean absolute error was 0.41 eV (46% of the mean size) in rev-vdW-DF2, 0.50 (55%) in r²SCAN+rVV10, 0.35 (39%) in optB88-vdW and 0.16 (18%) in RPBE. On average rev-vdW-DF2 put the 7 from the gas 0.56 eV (77%) too low, the 5 splittings on the surface 0.29 eV (31%) too low and the 3 recombinations 0.28 eV (22%) too high. In rev-vdW-DF2, 29 differences between them of over 0.2 eV (0.87 on average) were 58% off, and 86% had the right sign. So rev-vdW-DF2 missed our pass mark (0.2 eV and 25%, with differences under 50% off and 85% right in sign). RPBE met it. Trends between faces are barely tested. No measured case had a halogen, a precursor or a large ligand, or was on Mo or a silicide.", "In all 26 whole reactions that were checked against tabulated enthalpies (of metal halides, carbonyls and RuO₄), all four methods put the way from the gaseous precursor to the film too far uphill, by a mean 1.6 to 1.9 eV a molecule (47% to 57% of the mean size). Their spread doesn't show this error, and how it's shared among the steps is unknown.", "A random 162 steps were searched again on PET-MAD alone, about three times as hard and from another seed. In rev-vdW-DF2 its top was over 0.1 eV lower (about 14% of a typical barrier) in 24, and that much higher in 11. Only 10 of the lower ones were converged saddles that lead to the products, and those were at most 0.5 eV lower.", "As a test of the program alone, VASP made r²SCAN+rVV10 single points on the same structures for 1099 steps of smaller fragments without spin. Its barriers differed from our DFT code's by a mean 0.004 eV (0.6% of their mean size), and by at most 0.03."], "outcome": "On the lowest proposed path DFT couldn't converge this step's saddle, so the barrier is only an estimate, which may be too high or too low. The top is no stationary point: DFT relaxed it with its reacting coordinates held where PET-MAD's path was highest, and with springs on any other bond within the adsorbate that was about to part. ", "reaction_energy_eV": {"rev-vdW-DF2": 1.39, "r²SCAN+rVV10": 1.55, "optB88-vdW": 1.4, "RPBE": 1.45, "range": "0.16 eV, 11% of their mean size (0.16 eV without RPBE)", "signs": "agree"}, "in_rev-vdW-DF2": {"apart": {"MoO2(NH3)Br*": "Mo to 4 Mo; Br to 1 Mo; O to 1 Mo (×2)", "MoO2(HBr)(NH2)*": "Mo to 4 Mo; N to 1 Mo; O to 1 Mo (×2)"}, "at_the_top": {"bonds_to_the_slab_Å": {"Mo1–Mo(s)": [2.68, 3.03, 3.04, 3.3], "O7–Mo(s)": [1.99], "O8–Mo(s)": [2.09, 2.11]}, "own_bonds_Å": {"Mo1–Br2": 2.71, "Mo1–N3": 2.0, "N3–H4": 1.02, "Br2–H5": 1.44, "N3–H6": 1.02, "Mo1–O7": 1.85, "Mo1–O8": 1.88}, "bader_charge_e": -0.92, "bader_charges_e": {"Mo1": 1.52, "Br2": -0.1, "N3": -1.1, "H4": 0.35, "H5": 0.1, "H6": 0.33, "O7": -0.97, "O8": -1.06}, "work_function_eV": {"clean": 4.15, "with_it": 3.83}, "d_band_centre_of_the_bonded_atoms_when_clean_eV": -0.3, "largest_move_of_a_slab_atom_Å": 0.33, "wavenumbers_cm-1": "249i 24i 23 55 78 107 124 135 193 237 253 329 397 415 448 511 560 653 670 690 1485 2324 3362 3471"}}, "run_times": ["a search for a fragment's poses with the learned potential PET-MAD (116 atoms): 1,673 s on 16 vCPUs (Intel Xeon).", "a search for a step's saddles with the learned potential PET-MAD (116 atoms): 5,026 s on 16 vCPUs (AMD EPYC).", "rev-vdW-DF2 search for a saddle and its ends in our DFT code, with the learned potential PET-MAD choosing the steps (116 atoms): 13,667 s on 16 vCPUs (Intel Xeon).", "rev-vdW-DF2 relaxation of a slab in our DFT code (108 atoms): 56 s on 16 vCPUs (AMD EPYC).", "rev-vdW-DF2 single point on a slab in our DFT code, with a search for lower electronic states, 3 runs (108 to 116 atoms): 31 to 1,487 s each on 16 vCPUs (AMD EPYC, Intel Xeon).", "r²SCAN+rVV10 single point on a slab in our DFT code, with a search for lower electronic states, 2 runs (108 to 116 atoms): 227 to 556 s each on 16 vCPUs (AMD EPYC, Intel Xeon).", "optB88-vdW single point on a slab in our DFT code, with a search for lower electronic states, 2 runs (108 to 116 atoms): 95 to 246 s each on 16 vCPUs (Intel Xeon).", "RPBE single point on a slab in our DFT code, with a search for lower electronic states, 2 runs (108 to 116 atoms): 122 to 217 s each on 16 vCPUs (Intel Xeon).", "searches for saddles and their ends with a learned potential, and not DFT (116 atoms): 47 s on one shared H100.", "rev-vdW-DF2 force constants of an adsorbate by finite differences in our DFT code, 2 runs (116 atoms): 433 to 1,456 s each on 16 vCPUs (AMD EPYC, Intel Xeon)."]}